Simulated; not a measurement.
{"formula": "Fe4OF6", "space_group": "P4_2/nmc", "property": "lattice thermal conductivity", "of": {"temperature_K": 600}, "method": {"name": "the phonons' Boltzmann equation with three-phonon, four-phonon and isotope scattering but none by spins, and wave-like tunnelling between branches, on forces from r²SCAN+U", "program": "The DFT code, phono3py 4.13 and FourPhonon 1.3, with our own scripts for the force constants", "known_error": "In our tests near 300 K, some in PBEsol, crystals that were too anharmonic for this method or had imaginary modes came out at 0.3 to 4 times the measured value."}, "notes": ["The crystal is taken as perfectly ordered, and any mixing of its elements on one kind of site, as in a solid solution, would usually lower the conductivity, and greatly if their masses differ widely.", "An element's sites are numbered in the order in which the structure lists them.", "Wavevectors q are in the reciprocal axes of the conventional cell.", "The remaining notes are on the crystal's structure and ground state.", "In our tests on five chlorides and bromides, the gap in r²SCAN with a U was up to 1.5 eV too narrow. We have tested no fluoride, whose gap may be several eV too narrow.", "r²SCAN+U can choose the wrong magnetic order, or give one to a crystal that really has none."], "caution": "Some of these results are doubtful; see the notes after them.", "values": {"conductivity_W_per_m_K": null}, "structure": {"origin_choice": 2, "cell": {"a": 6.985, "c": 5.1}, "sites": [["Fe", "8g", 0.25, 0.0012, 0.0493], ["O", "2a", 0.75, 0.25, 0.75], ["F", "4d", 0.25, 0.25, 0.309], ["F", "8f", 0.5434, 0.4566, 0.25]], "relaxed_in": "r²SCAN+U (U = 2.5 eV on Fe)", "starting_structure": "a calculated one from the Materials Project"}, "ground_state": {"method": "r²SCAN+U", "program": "dft", "energy_above_hull_meV_per_atom": 64, "magnetic_order": "antiferromagnetic"}, "notes_on_the_results": {"notes": ["Those differ slightly, which adds to the error of any difference between the runs, and can by itself fail a check.", "The conductivity isn't settled, since in displacements as large as thermal motion's at 600 K the cubic forces are 30.9% of the harmonic ones, and we trust force constants of the lattice at rest only up to 30%. The fitted force constants give no imaginary phonon.", "Its phonons' widths are on average 36.1% of their frequencies, counting none as over 100%, where we trust this perturbation theory only up to 8%. The solution itself came to 1.19 W/(m K), as a mean over directions. That and the figures below may be far off, and count as no values. In our tests, crystals that were too anharmonic mostly came out at 0.4 to 0.9 times their measured conductivities, but CuI at 4 times. The force constants were fitted to the forces in 62 randomly displaced supercells, with Born charges found by perturbation theory with PBEsol+U, on the crystal as relaxed in that, with a U of 3.5 eV on Fe.", "By direction, the solution came to 1.18 W/(m K) in the plane of a and b, and 1.22 along c.", "The forces are those of the antiferromagnetic state that was calculated, at 0 K. Its spins or orbitals then have less symmetry than the crystal, so the fit averages the force constants over their domains, and misses the harmonic forces by 1.6%. Heat that the spins carry is left out, and so is their scattering of phonons. That scattering would lower the lattice's part, above all where the spins are disordered. In our test at 300 K, MnF₂, MnO and MnTe, and NiO and Fe₂O₃ with a U, came out at 0.7 to 1.4 times their measured conductivities, but Cr₂O₃ at 3.4 times.", "The heat capacity is 3.52 MJ/(m³ K). In displacements as large as classical thermal motion's, the cubic forces are 31% of the harmonic ones. The strongest bonds set that figure, which says little of a loosely held atom. Over all the modes, most of which carry little heat, the phonons' widths are on average 36.1% of their frequencies. Four-phonon collisions make 21% of the scattering of those that carry the heat.", "Half of the heat is carried by phonons below 69 cm⁻¹, and nine tenths below 364, in a spectrum that reaches 535. Half is carried by free paths of over 1.0 nm, in modes that hold 0.81% of the heat capacity. Half is carried by phonons that are faster than 2.6 km/s, and half by those that live longer than 0.30 ps. These medians follow whichever modes still carry the heat, so more scattering can raise them.", "By frequency, in steps of 50 cm⁻¹ from zero, the shares of the heat are 35, 27, 9, 6, 5, 4, 3, 4 and 4%, with 3% above 450. By branch, counted from the lowest at each wavevector, the first 6 carry 12, 30, 11, 5, 3 and 1%, and the other 60 together 37%.", "These are the 8 modes with the largest shares of the heat on this mesh of 225 wavevectors, each with its number of equivalent wavevectors, its frequency, speed and lifetime, and their joint share: branch 2 at q = (1/5, 0, 0), ×4, 30 cm⁻¹, 3.1 km/s, 7.1 ps, 13.3%; branch 2 at q = (1/5, 0, 1/9), ×8, 38 cm⁻¹, 3.2 km/s, 2.2 ps, 6.7%; branch 3 at q = (1/5, 0, 0), ×4, 57 cm⁻¹, 5.7 km/s, 0.85 ps, 5.5%; branch 4 at q = (1/5, 1/5, 0), ×4, 83 cm⁻¹, 5.7 km/s, 0.69 ps, 3.6%; branch 1 at q = (1/5, 0, 1/9), ×8, 35 cm⁻¹, 2.9 km/s, 1.3 ps, 3.2%; branch 3 at q = (0, 0, 1/9), ×2, 48 cm⁻¹, 6.5 km/s, 0.88 ps, 2.5%; branch 2 at q = (1/5, 1/5, 1/9), ×8, 45 cm⁻¹, 3.2 km/s, 0.68 ps, 2.0%; branch 1 at q = (1/5, 0, 0), ×4, 22 cm⁻¹, 2.4 km/s, 1.6 ps, 1.8%. The modes nearest Γ also stand for the longer waves that the mesh misses, so their shares, and those of the lowest frequencies, depend on the mesh. The four-phonon rates are sampled at random, so the lifetime and share of a mode that is scattered mostly that way can be far off.", "It would be 10% higher without four-phonon scattering, the same with one isotope of each element, and the same by relaxation times, which treat every collision as resisting the flow. Tunnelling between modes gives 74% of it, or 0.88 W/(m K), which is left out of the shares of the heat above. Our own correction for the longest sound waves, which phono3py's mesh samples poorly, gives 5% of the conductivity. In grains of 100 nm, whose walls scatter every phonon, it is 1.17 W/(m K), or 98% as much. That includes 0.88 W/(m K) of tunnelling, which was calculated again with the walls' scattering added to the modes' widths. Of the heat in those grains, tunnelling aside, half is carried below 78 cm⁻¹ and nine tenths below 377, and the lowest three branches carry 51%. With tunnelling, the conductivity within such a grain is 1.16 W/(m K) along a, 1.16 along b and 1.21 along c. Tunnelling isn't calculated again for the mean values without four-phonon scattering and with one isotope of each element, but is held at 0.88 W/(m K).", "By the fitted force constants, the lowest optical mode at Γ is 58 cm⁻¹, with 50% of its kinetic energy on F (50% on F2) and 50% on Fe; and the lowest mode of the waves that double the cell, at M, is 42 cm⁻¹, with 64% of its kinetic energy on Fe and 36% on F (19% on F2 and 17% on F1). A mode can be low because its atoms are heavy, so these shares needn't show which atom is held most loosely.", "At 600 K its phonons are strongly damped. Heat then also shifts their frequencies, which is left out, and can change the value by a third or more.", "A separate calculation of its harmonic spectrum, by frozen waves, found no imaginary mode at its own wavevectors.", "The remaining notes are on the crystal's structure and ground state.", "Started from a learned potential's guess instead, DFT relaxes the crystal into another form, with space group P4_2/nmc and 11.76 Å³ per atom, which is 23 meV per atom lower, and which the energy above the hull doesn't count.", "The lowest calculated mixture of competing phases rests on the fitted energy of Fe, with which that metal's compounds are usually off by 0.1 eV for each of its atoms, and seldom by over 0.3. Alloys and other metal-rich compounds of Fe are left out in r²SCAN+U, and one of them might lower the mixture."]}, "run_times": {"this_property": ["Drawing of randomly displaced supercells: 3 s on 4 vCPUs (AMD EPYC).", "r²SCAN+U single point, 54 runs (spin-polarised): from 25 s (66 atoms, 6 k-points) to 13 min (110 atoms, 2×2×2 k-mesh) on 16 vCPUs, summing to 3.7 h.", "r²SCAN+U single point, with its SCF unconverged, 11 runs (spin-polarised): from 7.2 min (110 atoms, 4 k-points) to 33 min (110 atoms, 6 k-points) on 16 vCPUs, summing to 3.2 h.", "r²SCAN+U single point, 11 runs (spin-polarised): from 25 min (88 atoms, 4 k-points) to 84 min (110 atoms, 4 k-points) on 32 vCPUs, summing to 8.3 h.", "r²SCAN+U single point (66 atoms, 4 k-points, spin-polarised): 32 min on 16 vCPUs (Intel Xeon).", "PBEsol+U single point, 4 runs (22 atoms, spin-polarised): from 18 s (24 k-points, light settings) to 42 s (48 k-points) on 4 vCPUs (Intel Xeon), summing to 1.9 min.", "PBEsol+U single point (22 atoms, 160 k-points, spin-polarised): 25 s on 16 vCPUs (Intel Xeon).", "PBEsol+U search for the lowest filling of the orbitals, 2 runs (22 atoms, 3×3×3 k-mesh, spin-polarised, light settings): 53 s to 2.0 min each on 4 vCPUs (Intel Xeon).", "PBEsol+U relaxation (22 atoms, 48 k-points, spin-polarised, 5 steps): 19 s on 16 vCPUs (Intel Xeon).", "PBEsol+U single point with band energies, 3 runs (22 atoms, 160 k-points, spin-polarised): from 24 s (bands at 68 k-points) to 46 s (bands at 17 k-points) on 16 vCPUs, summing to 1.9 min.", "PBEsol+U DFPT permittivity and Born charges with their ground state (22 atoms, 64 k-points, 64-point k-mesh for the field's response in a reduced basis, spin-polarised): 6.1 min on 16 vCPUs (Intel Xeon).", "phono3py and FourPhonon, phonon Boltzmann transport with three-phonon scattering and randomly sampled four-phonon processes, after a fit of force constants to given forces (22 atoms, 225 three-phonon q-points): 2.6 min on 16 vCPUs (AMD EPYC).", "Together these used 387 vCPU-hours."]}}